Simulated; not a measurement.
{"formula": "NdScNpO6", "space_group": "P-31c", "property": "relaxed structure and formation energy", "method": {"name": "r²SCAN", "program": "Our DFT code, and our DFT code for spin–orbit coupling", "known_error": "On compounds of Pa to Cm in our tests, with or without rVV10, it missed over 50 measured formation enthalpies by 0.07 to 0.08 eV per atom and 147 volumes by 2.2% on average."}, "notes": ["A learned potential took the relaxation's first steps, and DFT finished it. No distortion of lower symmetry was looked for, except any that an order of spins or orbitals brings, so the crystal may be unstable against one.", "The values with spin–orbit coupling rest on a further run, with no atom moved and the spins started along c. All the others leave it out. With Pa to Cm we haven't tested the coupling's effect on the formation energy against measurement, and it can differ much between functionals and between programs.", "The hull is built from a list of measured and predicted phases of these elements, in the same method. Most of those were relaxed by a learned potential and then loosely by DFT, which in a few left the potential's cell as it was.", "Our list of phases has no other structure of this formula, so none was compared.", "Nd is calculated as trivalent, with its 4f electrons held in the core, so their moment and levels are left out. Its PAW file is pslibrary's, regenerated with an added f projector that was set by agreement with VASP.", "A partly filled 5f shell has several states in r²SCAN, and a calculation can end in one that is up to 0.1 eV per atom above the lowest, with another gap and another ranking of the magnetic orders.", "The moments on neptunium are the spins alone, without the orbital moment, which opposes the spin and is usually as large or larger. The real moments on neptunium, and their order, may be quite different, or they may vanish.", "Neptunium has no stable isotope, so this crystal is radioactive.", "With spin–orbit coupling a gap in r²SCAN is usually too narrow, so it needn't be nearer the real one than the gap without.", "r²SCAN can choose the wrong magnetic order, or give one to a crystal that really has none."], "caution": "Some of these results are doubtful; see the notes after them.", "structure": {"cell": {"a": 5.53, "c": 9.912}, "sites": [["Nd", "2b", 0, 0, 0], ["Sc", "2c", "1/3", "2/3", 0.25], ["Np", "2d", "2/3", "1/3", 0.25], ["O", "12i", 0.0067, 0.3612, 0.64]], "relaxed_in": "r²SCAN", "before_relaxation": {"source": "a calculated one from the Alexandria database", "space_group": "P-31c", "cell": {"a": 5.561, "c": 9.993}, "sites": [["Nd", "2b", 0, 0, 0], ["Sc", "2c", "1/3", "2/3", 0.25], ["Np", "2d", "2/3", "1/3", 0.25], ["O", "12i", 0.0073, 0.3603, 0.64]]}}, "values": {"formation_energy_eV_per_atom": -3.465, "energy_above_hull_meV_per_atom": null, "band_gap_eV": 2.16, "gap_is_direct": true, "least_direct_gap_eV": 2.16, "density_g_per_cm3": 6.61, "volume_Å3_per_atom": 14.59, "magnetic_order_without_4f_moments": "ferromagnetic", "kind_of_order_is_decided_in_this_method": false, "net_moment_without_4f_moments_μB_per_formula_unit": 1.0, "formation_energy_with_spin_orbit_eV_per_atom": -3.5, "band_gap_with_spin_orbit_eV": 1.84, "dimensions_of_bonding": 3, "is_polar": false, "nearest_neighbours_Å": {"Np–O": 2.06, "Sc–O": 2.11, "Nd–O": 2.42}, "neighbours": {"Nd": "6 O at 2.42 Å [NdO₆ octahedron]", "Sc": "6 O at 2.11 Å [ScO₆ octahedron, angles 79 to 96°]", "Np": "6 O at 2.06 Å [NpO₆ octahedron, angles 81 to 95°]", "O": "1 Np at 2.06 Å, 1 Sc at 2.11 Å and 1 Nd at 2.42 Å"}, "shortest_distances_of_other_pairs_Å": {"Sc–Np": 3.19}, "lowest_mixture_of_other_formulas": null, "energy_above_that_mixture_meV_per_atom": null}, "notes_on_the_results": {"notes": ["Through its 6 O, Nd shares corners with 6 Sc and 6 Np. Through its 6 O, Sc shares edges with 3 Np, and corners with 6 Nd. Through its 6 O, Np shares edges with 3 Sc, and corners with 6 Nd.", "The formation energy is relative to double hcp Nd, hcp Sc (ferromagnetic in r²SCAN, unlike the real metal; the moments lower that metal by about 40 meV per Sc atom), α-Np and O₂ molecules.", "Formation energies here have false steps from one lanthanide to the next. In our tests against measurement, and relative to La₂O₃, the sesquioxides in plain r²SCAN are bound too weakly by 0.4 eV for each Pr, 0.25 for Nd and 0.1 for Sm, and too strongly for Tb to Tm. The steps are smaller in alloys. The energy above the hull mostly cancels these steps. These calculations overstate the lanthanides' contraction. In our r²SCAN tests against measured cells, insulators' volumes were typically 2% too large with Pr or Nd and 1 to 2% too small with Dy to Tm, against 0.5% too large with Y, La or Lu.", "The magnetic order is undecided, since the lowest states are too close to rank with confidence.", "The band gap is direct, at a point near k = (0.29, 0, 0). Both edges of the gap belong to the majority spin. The valence bands are as high at Γ, to within 0.01 eV. r²SCAN puts the filled 5f levels of neptunium too high and the empty ones too low, so the real gap may be much wider than r²SCAN's, as it was by 1.5 to 2 eV in our tests of three dioxides. Here k is in the reciprocal axes of the conventional cell.", "The earlier builds can't add it with PAW files that hold 4f electrons in the core. The runs started from the ground state's moments, but not from its filling of the f orbitals, and may have ended in another. The two runs' gaps are 1.94 eV with the coupling and 2.26 eV without it, and the gap that is given adds that change to the ground state's own. The run with the coupling was started afresh, and also from the state without it. The starts ended within 0.1 meV per atom of each other, and the first is given."]}, "run_times": {"relaxation_and_ground_state": ["The learned potential PET-OMat, first guess at the structure, which DFT may not use (18 atoms): 12 s on 4 vCPUs (AMD EPYC).", "Our DFT code, r²SCAN single point, 5 runs (18 atoms): from 9 s (48 k-points, light settings) to 36 s (48 k-points, spin-polarised, light settings) on 4 vCPUs (Intel Xeon), summing to 1.9 min.", "Our DFT code, r²SCAN single point, 12 runs (spin-polarised): from 17 s (36 atoms, 24 k-points, light settings) to 73 s (36 atoms, 32 k-points, light settings) on 16 vCPUs (Intel Xeon), summing to 6.8 min.", "Our DFT code, r²SCAN relaxation (18 atoms, 48 k-points, spin-polarised, 5 steps): 29 s on 16 vCPUs (Intel Xeon).", "Our DFT code, r²SCAN single point with band energies, 2 runs (18 atoms, 196 k-points, spin-polarised): 26 s (bands at 54 k-points) and 29 s (bands at 31 k-points) on 16 vCPUs (Intel Xeon).", "Our DFT code, r²SCAN single point with band energies (18 atoms, 32 k-points, bands at 14 k-points, spin-polarised): 21 s on 16 vCPUs (Intel Xeon).", "Our DFT code, r²SCAN+SOC single point with band energies, 2 runs (18 atoms, 32 k-points, bands at 14 k-points, with a search for the band edges over many further k-points): 22 s and 28 s (after an SCF without the coupling) on 16 vCPUs (Intel Xeon).", "Together these used 2.7 vCPU-hours."]}}